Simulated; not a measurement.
{"material": "NiAl(110) on HfN(001) (rock salt structure)", "family": "metal films on conducting carbides and nitrides", "design": {"metal": "NiAl(110)", "substrate": "HfN(001)"}, "interface": "NiAl(110) on HfN(001) (rock salt structure)", "metal_structure": "caesium chloride", "model": "A clean film on a clean face, at 0 K. It is strained to a common cell with at least six of its atoms to a layer, and never to a smaller one or a multiple of that, even where the two lattices match, so it usually meets the face at many different sites. The work of adhesion is the work to part them, or twice the metal's surface energy if that is less. The contact angle follows from it by the Young–Dupré equation.", "method": "r²SCAN+rVV10 with PAW at 450 eV, in the DFT code. The learned potential PET-MAD searched for the face's reconstruction and the film's placing, and DFT relaxed the lowest that it found, with the ceramic's lower half held and the film's outer layers rigid. There is no dipole correction. Each material's crystal and surface energy, and an insulator's band edges, were calculated once beforehand, and aren't among this design's timed runs.", "check_against_measurements": {"summary": "The work of adhesion was compared with published wetting, mostly read at second hand (Samsonov 1980, Xiao 1996, Nicholas 1998, Frage 2002, and others). Nearly all is of liquid drops, whose works were divided by 0.78, the median ratio of the liquids' measured tensions to the calculated surface energies. Only six pairs on these crystals were scored, too few for a verdict. Changes between Ag, Cu, Co and Ni on TiN were 0.89 J/m² off, against 1.68 for predicting none. The one change of substrate was 2.7 J/m² off, against a single doubtful angle for Co on ZrN, so the least change is supported only for a change of metal. On TiN and TiC, Ag, Cu, Co and Sn came out 0.5 to 1.2 J/m² too high. Pairs that reacted in the laboratory or were disputed were left out, though some are allowed here, such as Co on TiC. The angle was not scored, and the height is unchecked. Those six are all on the rock salt structure. Two that were found later, Cu on Mo₂C and Ag on Ti₂SnC, were missed by 0.1 and 0.2 J/m². The second was calculated to wet fully, so its value is just twice silver's surface energy. The other structures are unchecked, as are films of Sb, Bi and compounds.", "properties": {"work of adhesion": {"bar": "missed, with an error in a change of 1.30 J/m² where at most 0.45 was allowed, on 4 independent changes where 8 were needed", "least_change_taken_as_resolved": "1.5 J/m²"}}}, "warnings": ["The film is perfectly ordered, and none of its elements is let gather at a face. Its contact angle is only formal."], "work_of_adhesion_J_per_m2": 2.76, "work_to_part_J_per_m2": 2.76, "work_to_part_before_sides_relax_J_per_m2": 4.2, "work_to_part_by_PET_MAD_J_per_m2": 1.69, "given_back_as_sides_relax_J_per_m2": {"film": 0.6, "ceramic": 0.84}, "contact_angle_degrees": 68, "metal_surface_energy_J_per_m2": 2.0, "ceramic_surface_energy_mean_of_both_faces_J_per_m2": 2.04, "first_layer_above_highest_ceramic_atom_angstrom": 2.37, "first_layer_to_nearest_ceramic_atom": {"Al–N": {"least_angstrom": 2.66, "mean_angstrom": 3.14, "film_atoms": 8, "film_atoms_near_the_least": 3, "near_means_within_angstrom": 0.35}, "Al–Hf": {"least_angstrom": 2.8, "mean_angstrom": 2.96, "film_atoms": 8, "film_atoms_near_the_least": 7, "near_means_within_angstrom": 0.35}, "Ni–N": {"least_angstrom": 2.0, "mean_angstrom": 2.96, "film_atoms": 8, "film_atoms_near_the_least": 2, "near_means_within_angstrom": 0.35}, "Ni–Hf": {"least_angstrom": 2.55, "mean_angstrom": 2.72, "film_atoms": 8, "film_atoms_near_the_least": 8, "near_means_within_angstrom": 0.35}}, "in_the_top_angstrom_of_a_cell_of_the_bare_face": "1 N and 1 Hf", "area_angstrom2": 91.7, "film_principal_strains": [0.0264, -0.0323], "angle_as_laid_between_film_shortest_in_plane_bond_and_face_shortest_repeat_degrees": 24.4, "k_mesh": [4, 2, 1], "crystals": ["NiAl is indexed in Pm-3m, with a = 2.857 Å, as DFT relaxed it. It started from the Crystallography Open Database's entry 9008802, which PET-MAD relaxed first."], "structure_relaxed_by_PET_MAD": {"cell_angstrom": [[3.193, 6.385, 0.0], [-12.77, 3.193, 0.0], [0.0, 0.0, 26.76]], "elements": ["N", "N", "N", "N", "N", "N", "N", "N", "N", "Hf", "Hf", "Hf", "Hf", "Hf", "Hf", "Hf", "Hf", "Hf", "N", "N", "N", "N", "N", "N", "N", "N", "N", "Hf", "Hf", "Hf", "Hf", "Hf", "Hf", "Hf", "Hf", "Hf", "N", "N", "N", "N", "N", "N", "N", "N", "N", "Hf", "Hf", "Hf", "Hf", "Hf", "Hf", "Hf", "Hf", "Hf", "N", "N", "N", "N", "N", "N", "N", "N", "N", "Hf", "Hf", "Hf", "Hf", "Hf", "Hf", "Hf", "Hf", "Hf", "Al", "Al", "Al", "Al", "Al", "Al", "Al", "Al", "Ni", "Ni", "Ni", "Ni", "Ni", "Ni", "Ni", "Ni", "Al", "Al", "Al", "Al", "Al", "Al", "Al", "Al", "Ni", "Ni", "Ni", "Ni", "Ni", "Ni", "Ni", "Ni", "Al", "Al", "Al", "Al", "Al", "Al", "Al", "Al", "Ni", "Ni", "Ni", "Ni", "Ni", "Ni", "Ni", "Ni", "Al", "Al", "Al", "Al", "Al", "Al", "Al", "Al", "Ni", "Ni", "Ni", "Ni", "Ni", "Ni", "Ni", "Ni"], "positions_angstrom": [[-7.982, 4.788, 5.5], [-7.982, 7.981, 5.5], [-4.789, 4.788, 5.5], [-4.789, 7.981, 5.5], [-1.596, 4.788, 5.5], [-4.789, 1.596, 5.5], [-11.174, 4.788, 5.5], [1.596, 4.788, 5.5], [-1.596, 1.596, 5.5], [-9.578, 3.192, 5.663], [-9.578, 6.385, 5.663], [-6.385, 3.192, 5.663], [-6.385, 6.385, 5.663], [-3.192, 3.192, 5.663], [-3.192, 6.385, 5.663], [-9.578, 9.578, 5.663], [0.0, 3.192, 5.663], [0.0, 6.385, 5.663], [-9.578, 3.193, 7.816], [-9.578, 6.385, 7.816], [-6.385, 3.193, 7.816], [-6.385, 6.385, 7.816], [-3.193, 3.193, 7.816], [-3.193, 6.385, 7.816], [0.0, 0.0, 7.816], [0.0, 3.193, 7.816], [0.0, 6.385, 7.816], [-7.982, 4.789, 7.816], [-7.982, 7.982, 7.816], [-4.789, 4.789, 7.816], [-4.789, 7.982, 7.816], [-1.596, 4.789, 7.816], [-4.789, 1.596, 7.816], [-11.174, 4.789, 7.816], [1.596, 4.789, 7.816], [-1.596, 1.596, 7.816], [-7.98, 4.791, 10.183], [-7.976, 7.993, 10.172], [-4.787, 4.78, 10.179], [-4.792, 7.974, 10.173], [-1.59, 4.787, 10.199], [-4.78, 1.59, 10.195], [-11.174, 4.801, 10.179], [1.59, 4.798, 10.196], [-1.599, 1.601, 10.197], [-9.578, 3.2, 10.063], [-9.585, 6.396, 10.061], [-6.382, 3.184, 10.061], [-6.387, 6.381, 10.064], [-3.179, 3.178, 10.102], [-3.177, 6.366, 10.076], [-0.019, 0.021, 10.076], [-0.016, 3.208, 10.102], [-0.001, 6.386, 10.108], [-9.571, 3.199, 12.24], [-9.564, 6.404, 12.218], [-6.396, 3.177, 12.218], [-6.387, 6.383, 12.241], [-3.189, 3.179, 12.304], [-3.192, 6.362, 12.223], [3.194, 6.41, 12.224], [-0.003, 3.208, 12.305], [0.001, 6.387, 12.345], [-7.981, 4.791, 12.491], [-8.001, 8.018, 12.444], [-4.813, 4.75, 12.473], [-4.768, 7.949, 12.451], [-1.629, 4.806, 12.671], [-4.826, 1.604, 12.548], [-11.15, 4.834, 12.472], [1.634, 4.785, 12.554], [-1.565, 1.579, 12.675], [-8.317, 7.535, 15.251], [-8.754, 10.264, 15.157], [-12.777, 9.579, 14.928], [-9.256, 13.097, 15.021], [-13.104, 12.445, 15.021], [-17.242, 11.622, 15.257], [-13.606, 15.279, 15.158], [-4.796, 11.174, 15.305], [-6.318, 6.406, 14.235], [-6.458, 9.561, 14.229], [-10.591, 8.503, 15.153], [-7.049, 12.106, 15.111], [-10.988, 11.316, 15.267], [-14.965, 10.657, 15.149], [-11.372, 14.227, 15.266], [-15.314, 13.435, 15.107], [-6.392, 7.98, 17.185], [-6.808, 10.717, 17.141], [-10.797, 9.926, 17.216], [-7.235, 13.514, 17.176], [-11.18, 12.772, 17.226], [-15.125, 12.026, 17.175], [-14.755, 9.232, 17.215], [-15.553, 14.821, 17.14], [-5.036, 12.553, 17.282], [-8.622, 8.922, 17.257], [-12.596, 8.175, 17.174], [-9.007, 11.728, 17.19], [-12.956, 10.98, 17.174], [-16.932, 10.23, 17.259], [-13.354, 13.811, 17.19], [-4.554, 9.794, 17.284], [-8.386, 7.581, 19.24], [-8.785, 10.375, 19.24], [-12.776, 9.577, 19.24], [-9.184, 13.168, 19.24], [-13.175, 12.37, 19.24], [-17.166, 11.572, 19.24], [-13.574, 15.164, 19.24], [-4.794, 11.173, 19.24], [-6.191, 6.584, 19.24], [-6.59, 9.377, 19.24], [-10.581, 8.579, 19.24], [-6.989, 12.171, 19.24], [-10.98, 11.372, 19.24], [-14.971, 10.574, 19.24], [-11.379, 14.166, 19.24], [-15.37, 13.368, 19.24], [-6.39, 7.98, 21.26], [-6.79, 10.774, 21.26], [-10.78, 9.976, 21.26], [-7.189, 13.567, 21.26], [-11.179, 12.769, 21.26], [-15.17, 11.971, 21.26], [-14.771, 9.178, 21.26], [-15.569, 14.765, 21.26], [-4.994, 12.57, 21.26], [-8.586, 8.978, 21.26], [-12.576, 8.18, 21.26], [-8.984, 11.772, 21.26], [-12.975, 10.973, 21.26], [-16.966, 10.175, 21.26], [-13.374, 13.767, 21.26], [-4.595, 9.776, 21.26]]}, "structure_relaxed_by_DFT": {"cell_angstrom": [[3.193, 6.385, 0.0], [-12.77, 3.193, 0.0], [0.0, 0.0, 26.76]], "elements": ["N", "N", "N", "N", "N", "N", "N", "N", "N", "Hf", "Hf", "Hf", "Hf", "Hf", "Hf", "Hf", "Hf", "Hf", "N", "N", "N", "N", "N", "N", "N", "N", "N", "Hf", "Hf", "Hf", "Hf", "Hf", "Hf", "Hf", "Hf", "Hf", "N", "N", "N", "N", "N", "N", "N", "N", "N", "Hf", "Hf", "Hf", "Hf", "Hf", "Hf", "Hf", "Hf", "Hf", "N", "N", "N", "N", "N", "N", "N", "N", "N", "Hf", "Hf", "Hf", "Hf", "Hf", "Hf", "Hf", "Hf", "Hf", "Al", "Al", "Al", "Al", "Al", "Al", "Al", "Al", "Ni", "Ni", "Ni", "Ni", "Ni", "Ni", "Ni", "Ni", "Al", "Al", "Al", "Al", "Al", "Al", "Al", "Al", "Ni", "Ni", "Ni", "Ni", "Ni", "Ni", "Ni", "Ni", "Al", "Al", "Al", "Al", "Al", "Al", "Al", "Al", "Ni", "Ni", "Ni", "Ni", "Ni", "Ni", "Ni", "Ni", "Al", "Al", "Al", "Al", "Al", "Al", "Al", "Al", "Ni", "Ni", "Ni", "Ni", "Ni", "Ni", "Ni", "Ni"], "positions_angstrom": [[-7.982, 4.788, 5.5], [-7.982, 7.981, 5.5], [-4.789, 4.788, 5.5], [-4.789, 7.981, 5.5], [-1.596, 4.788, 5.5], [-4.789, 1.596, 5.5], [-11.174, 4.788, 5.5], [1.596, 4.788, 5.5], [-1.596, 1.596, 5.5], [-9.578, 3.192, 5.663], [-9.578, 6.385, 5.663], [-6.385, 3.192, 5.663], [-6.385, 6.385, 5.663], [-3.192, 3.192, 5.663], [-3.192, 6.385, 5.663], [-9.578, 9.578, 5.663], [0.0, 3.192, 5.663], [0.0, 6.385, 5.663], [-9.578, 3.193, 7.816], [-9.578, 6.385, 7.816], [-6.385, 3.193, 7.816], [-6.385, 6.385, 7.816], [-3.193, 3.193, 7.816], [-3.193, 6.385, 7.816], [0.0, 0.0, 7.816], [0.0, 3.193, 7.816], [0.0, 6.385, 7.816], [-7.982, 4.789, 7.816], [-7.982, 7.982, 7.816], [-4.789, 4.789, 7.816], [-4.789, 7.982, 7.816], [-1.596, 4.789, 7.816], [-4.789, 1.596, 7.816], [-11.174, 4.789, 7.816], [1.596, 4.789, 7.816], [-1.596, 1.596, 7.816], [-7.982, 4.79, 10.161], [-7.982, 7.988, 10.155], [-4.789, 4.777, 10.163], [-4.789, 7.976, 10.154], [-1.596, 4.786, 10.173], [-4.788, 1.588, 10.176], [-11.174, 4.802, 10.164], [1.595, 4.798, 10.175], [-1.598, 1.6, 10.173], [-9.58, 3.202, 10.068], [-9.59, 6.401, 10.048], [-6.373, 3.178, 10.048], [-6.384, 6.377, 10.068], [-3.182, 3.173, 10.084], [-3.175, 6.364, 10.065], [-0.018, 0.022, 10.065], [-0.011, 3.212, 10.084], [-0.0, 6.385, 10.097], [-9.579, 3.186, 12.232], [-9.565, 6.396, 12.195], [-6.399, 3.184, 12.196], [-6.386, 6.393, 12.232], [-3.193, 3.17, 12.253], [-3.196, 6.356, 12.2], [3.194, 6.417, 12.201], [-0.0, 3.218, 12.254], [-0.001, 6.386, 12.292], [-7.982, 4.79, 12.462], [-7.997, 8.012, 12.439], [-4.806, 4.749, 12.477], [-4.774, 7.953, 12.439], [-1.622, 4.803, 12.633], [-4.84, 1.602, 12.576], [-11.158, 4.83, 12.477], [1.648, 4.785, 12.578], [-1.572, 1.585, 12.634], [-8.345, 7.524, 15.211], [-8.768, 10.245, 15.121], [-12.775, 9.577, 14.954], [-9.252, 13.085, 15.031], [-13.105, 12.454, 15.032], [-17.207, 11.628, 15.213], [-13.59, 15.293, 15.122], [-4.793, 11.174, 15.262], [-6.313, 6.372, 14.227], [-6.464, 9.592, 14.228], [-10.609, 8.473, 15.107], [-7.048, 12.121, 15.048], [-10.982, 11.299, 15.177], [-14.942, 10.679, 15.106], [-11.375, 14.239, 15.176], [-15.311, 13.414, 15.043], [-6.391, 7.98, 17.101], [-6.811, 10.709, 17.058], [-10.806, 9.919, 17.136], [-7.243, 13.499, 17.113], [-11.179, 12.769, 17.139], [-15.116, 12.04, 17.112], [-14.745, 9.234, 17.136], [-15.548, 14.828, 17.057], [-5.047, 12.548, 17.232], [-8.636, 8.914, 17.204], [-12.6, 8.166, 17.122], [-9.026, 11.705, 17.14], [-12.95, 10.988, 17.122], [-16.916, 10.238, 17.204], [-13.332, 13.833, 17.141], [-4.542, 9.798, 17.232], [-8.386, 7.581, 19.17], [-8.785, 10.375, 19.17], [-12.775, 9.577, 19.17], [-9.184, 13.168, 19.17], [-13.174, 12.37, 19.17], [-17.165, 11.572, 19.17], [-13.574, 15.164, 19.17], [-4.794, 11.173, 19.17], [-6.191, 6.584, 19.17], [-6.59, 9.377, 19.17], [-10.58, 8.579, 19.17], [-6.989, 12.171, 19.17], [-10.98, 11.372, 19.17], [-14.97, 10.574, 19.17], [-11.379, 14.166, 19.17], [-15.369, 13.368, 19.17], [-6.39, 7.98, 21.191], [-6.789, 10.774, 21.191], [-10.78, 9.976, 21.191], [-7.188, 13.567, 21.191], [-11.179, 12.769, 21.191], [-15.17, 11.971, 21.191], [-14.771, 9.178, 21.191], [-15.569, 14.765, 21.191], [-4.993, 12.57, 21.191], [-8.585, 8.978, 21.191], [-12.576, 8.18, 21.191], [-8.984, 11.772, 21.191], [-12.975, 10.973, 21.191], [-16.966, 10.175, 21.191], [-13.374, 13.767, 21.191], [-4.594, 9.776, 21.191]]}, "notes_on_the_results": {"warnings": ["The ceramic's top, from which the height is taken, is at its highest Hf, and 0.25 Å above the bare face's. Of the atoms in its outer 1 Å, 9 of 9 Hf have risen by 0.19 to 0.39 Å and 8 of 9 N have sunk by 0.13 to 0.19 Å. The rest have kept their heights within 0.1 Å."]}, "run_times": ["search of a film's placings with PET-MAD (136 atoms): 77 s on 16 vCPUs (AMD EPYC).", "r²SCAN+rVV10 relaxation of a slab, 5 runs (64 to 136 atoms): 48 to 1,076 s each on 16 vCPUs (AMD EPYC, Intel Xeon)."]}